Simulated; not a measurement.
{"formula": "RuP4", "space_group": "P-1", "property": "the band gap in LAK, TASK, mTASK or HLE17, semilocal stand-ins for a hybrid", "method": {"name": "a meta-GGA made for gaps, starting from the crystal as relaxed in r²SCAN", "program": "VASP 6.6.1", "settings": {"functional": "mTASK"}, "run_in": "mTASK", "in_general": "Each meta-GGA is self-consistent on the ground state's structure and magnetic order, without spin–orbit coupling. Against measured gaps, our mean signed errors for s–p semiconductors and for insulators over 4.5 eV were: TASK +0.1 and −0.5 eV, mTASK +0.4 and +0.5, LAK −0.2 and −2.4, HLE17 −0.3 and −1.7, and r²SCAN −0.6 and −2.5. All were low for oxides with empty d shells, and TASK averaged −0.7 in oxides and fluorides. VASP gives the levels, and our own scripts find the band edges. Any check in GPAW calls Libxc through a wrapper of our own for LAK and HLE17, and makes some of its PAW files afresh."}, "values": {"band_gap_in_mTASK_in_eV": 1.62, "excess_of_the_least_direct_gap_over_the_band_gap_in_mTASK_in_eV": 0.19}, "structure": {"cell": {"a": 4.732, "b": 7.17, "c": 7.548, "alpha": 111.1, "beta": 90.37, "gamma": 100.52}, "sites": [["Ru", "1a", 0, 0, 0], ["Ru", "2i", 0.0587, 0.6265, 0.3291], ["P", "2i", 0.1787, 0.1616, 0.7849], ["P", "2i", 0.2059, 0.7042, 0.8759], ["P", "2i", 0.273, 0.4272, 0.4508], ["P", "2i", 0.3409, 0.914, 0.5625], ["P", "2i", 0.3912, 0.1691, 0.2316], ["P", "2i", 0.4016, 0.6317, 0.0993]], "relaxed_in": "r²SCAN", "starting_structure": "a measured one from the Crystallography Open Database"}, "notes_on_the_results": {"notes": ["Band gap in mTASK, by VASP, on the structure that r²SCAN gave: 1.62 eV, indirect, from a point near k = (−0.23, 0.38, 0.22) to a point near k = (−0.18, 0.07, 0.34). At their nearest, the two edges' k-points lie 0.27 Å⁻¹ apart. The least direct gap is 1.80 eV, at a point near k = (−0.23, 0.33, 0.19). Here k is in the reciprocal axes of the conventional cell.", "Band gap in r²SCAN itself, by our DFT code in the ground state: 1.31 eV, indirect, from a point near k = (−0.23, 0.37, 0.23) to a point near k = (−0.18, 0.06, 0.36)."]}, "run_times": {"this_calculation": ["VASP, mTASK ground state and band-edge search (15 atoms, 45 k-points): 7.1 min on 16 vCPUs (AMD EPYC)."]}}